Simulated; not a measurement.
{"formula": "Ca(OH)2", "space_group": "P-3m1", "property": "relaxed structure and ground state", "method": {"name": "vdW-DF-cx", "program": "VASP 6.6.1", "in_general": "The crystal is relaxed with density functional theory in VASP, a plane-wave PAW code, using vdW-DF-cx, a nonlocal van der Waals functional, with spin. DFT starts from a learned potential's guess (PET-MAD or PET-OMat) where that lies near the starting structure, and from the starting structure too where the guess goes far. A few collinear magnetic orders are tried wherever a moment survives, and the relaxation keeps the starting symmetry unless such an order lowers it. All this is at 0 K, for perfectly ordered crystals, without zero-point energy, spin–orbit coupling or a Hubbard U. VASP gives the energies, forces and stresses, and our own optimiser moves the atoms and the cell, with the stress corrected for the finite cutoff."}, "structure": {"cell": {"a": 3.574, "c": 4.798}, "sites": [["Ca", "1a", 0, 0, 0], ["O", "2d", "1/3", "2/3", 0.2384], ["H", "2d", "1/3", "2/3", 0.4415]], "relaxed_in": "vdW-DF-cx", "starting_structure": "a measured one from the Crystallography Open Database", "before_relaxation": {"space_group": "P-3m1", "cell": {"a": 3.589, "c": 4.911}, "sites": [["Ca", "1a", 0, 0, 0], ["O", "2d", "1/3", "2/3", 0.2341], ["H", "2d", "1/3", "2/3", 0.4285]]}}, "values": {"volume_Å3_per_atom": 10.62, "density_g_per_cm3": 2.32, "formation_energy_eV_per_atom": -1.94, "band_gap_eV": 4.35, "least_direct_gap_eV": 4.35, "magnetic_order": "none"}, "measured": ["Measured at an unlisted temperature: a = 3.589 Å and c = 4.911 Å (Acta Crystallographica B 49, 812, 1993; COD 1001769). The relaxed volume is 3.1% smaller. In the measured cell, the relaxed fractional coordinates put every atom within 0.07 Å of its measured place."], "notes_on_the_results": {"notes": ["Relaxed Ca(OH)₂: space group P-3m1, 5 atoms in the primitive cell, 10.62 Å³ per atom, 2.32 g/cm³", "Neighbours: Ca has 6 O at 2.36 Å [CaO₆ octahedron, angles 82 to 98°]. O has 1 H at 0.97 Å and 3 Ca at 2.36 Å. H has 1 O at 0.97 Å, and faces 3 O at 2.57 Å (O–H···O 127°). The shortest Ca–Ca distance is 3.57 Å.", "The strongest bonds, judged by their lengths, form layers, and the shortest contact between those is H–H at 2.14 Å. Between atoms other than H it is O–O at 3.25 Å.", "Formation energy: −1.940 eV per atom, from fcc Ca (space group Fm-3m), O₂ molecules and H₂ molecules.", "Magnetism: no moments survive from a start with parallel spins.", "Band gap (vdW-DF-cx): 4.35 eV, direct, at Γ."]}, "run_times": {"this_calculation": ["VASP, vdW-DF-cx single point (5 atoms, 100 k-points, spin-polarised, light settings): 11 s on 16 vCPUs (AMD EPYC).", "The learned potential PET-OMat, finite-difference Hessian to precondition DFT's relaxation, 2 runs (5 atoms): 8 to 9 s each on 4 vCPUs (Intel Xeon).", "VASP, vdW-DF-cx relaxation, 2 runs (5 atoms): 29 s (100 k-points, 4 steps) and 57 s (525 k-points, 3 steps) on 16 vCPUs (AMD EPYC).", "VASP, vdW-DF-cx single point with band energies (5 atoms, 240 k-points, bands at 134 k-points): 36 s on 16 vCPUs (AMD EPYC).", "Together these used 37 vCPU-minutes."]}}